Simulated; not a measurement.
{"material": "amorphous Ga₀.₆Y₀.₄O₁.₅ on SiGe", "family": "amorphous insulators on silicon, germanium and other cubic channels", "design": {"channel": "SiGe", "host": "Ga", "guest": "Y", "share": 0.4, "nitrogen": 0}, "what": "one periodic stack of amorphous Ga₀.₆Y₀.₄O₁.₅ and SiGe(001), with two interfaces", "formula": "Ga31Y21Ge44O94Si44", "method": "A stack is periodic, with two abrupt interfaces on SiGe(001), and has no native oxide, interlayer, hydrogen or fixed charge. The insulator has just enough extra anions to take the electrons of the faces' cut bonds. The channel is an unstrained, ordered cell of eight atoms, and not a random alloy. The insulator was melted and quenched between the faces by the learned potential PET-MAD, with every mass set to 25 u, under restraints that keep the channel whole, its back bonds free of anions, the anions apart and the film unpolarised. Then r²SCAN relaxed it for up to about eight steps at one k-point, with the channel's inner planes held, and lined up the two sides by the potentials at their atoms. The insulator's edges are medians over 6 cells of the glass alone, which PET-MAD quenched and r²SCAN relaxed. They are from PBE0 with 1/ε∞ of exact exchange, in one snapshot of PET-MAD's zero-point and 300 K vibrations. The channel's edges are HSE06's at r²SCAN's lattice, with the valence edge raised as spin–orbit coupling raises r²SCAN's. The code is our DFT code, but for the channel's lattice and spin–orbit shift and the glass's ε∞, which are VASP's.", "check_against_measurements": {"summary": "This method failed its check, against internal photoemission from one group on 12 channels and photoemission from seven groups on silicon. Between channels, a change in the insulator's conduction edge over the channel's valence edge was 0.68 eV off (root mean square), where 0.5 was allowed and predicting no change gives 0.70. A change of insulator was 0.69 eV off for electrons, against 0.64, and 0.87 for holes, against 0.92. Without silica, both were about twice as far off as predicting no change. Against internal photoemission, the conduction edges of insulators other than silica lay 0.5 eV too low on silicon, on average, and 0.5 eV too high on germanium. Barriers for holes were 0.7 eV too high on average, and Al₂O₃'s and HfO₂'s on silicon 0.9 to 2.3 eV too high. Nine of the alloy channels weren't compared, SiGe among them. The channel's gap, which the barrier for electrons subtracts, is unchecked, as are the density, the permittivity and the bonds.", "properties": {}}, "caveats": ["The potential feels no long-range field, and it sets where the ions near the interface end up, and so the interface's dipole. Melting eight pairs again in r²SCAN moved their mean barriers by up to 0.7 eV, and the standard errors leave that out.", "A stack has a gap if r²SCAN gives it over 0.3 eV at its one k-point. The others are averaged in, and the mean is unsound if they are the majority.", "By our own rule, a cell is partly crystallised if its cations' strongest Bragg peak is over half a perfect crystal's. Glassy ones have 0.15 to 0.4 of it, and some lie between.", "The hybrid's gaps of these glasses can miss those of real films by about 2 eV either way. Silica's is 9.9 eV against a measured 8.9 (Afanas'ev and Stesmans, 2000)."], "this_stack": {"electron_barrier_ev": 0.494, "hole_barrier_ev": 3.935, "r2scan_gap_at_one_k_point_ev": 0.987}, "mean_of_all_stacks": {"electron_barrier_ev": 0.778, "hole_barrier_ev": 3.65, "percent_with_a_gap": 100.0}, "partly_crystallised": false, "strongest_bragg_peak_of_the_cations": 0.196, "mean_atom_of_the_channel_faces": {"bonds_to_insulator_anions": 2.062, "bonds_to_insulator_cations": 0.0, "bonds_along_the_face": 0.0, "share_with_under_four_bonds": 0.0}, "largest_force_left_ev_angstrom": 0.074, "quench_ps": 14.4, "structure_from_learned_potential": {"lattice_angstrom": [[11.106, 0.0, 0.0], [0.0, 11.106, 0.0], [0.0, 0.0, 32.436]], "sites_fractional": [["Si", 0.0341, 0.0056, 0.4314], ["Ge", 0.2358, 0.2216, 0.4251], ["Si", 0.9822, 0.4815, 0.4286], ["Ge", 0.3001, 0.7377, 0.4347], ["Si", 0.4779, 0.9758, 0.4329], ["Ge", 0.7801, 0.2689, 0.4307], ["Si", 0.5328, 0.4963, 0.4318], ["Ge", 0.728, 0.7186, 0.4277], ["Si", 0.1186, 0.3703, 0.3863], ["Ge", 0.3809, 0.1093, 0.3844], ["Si", 0.1335, 0.8585, 0.3908], ["Ge", 0.3965, 0.6046, 0.3854], ["Si", 0.632, 0.368, 0.3857], ["Ge", 0.8893, 0.1145, 0.3891], ["Si", 0.6179, 0.8725, 0.3887], ["Ge", 0.8769, 0.6163, 0.3844], ["Si", 0.0005, 0.2464, 0.343], ["Ge", 0.2434, 0.9917, 0.3432], ["Si", 0.0043, 0.7475, 0.3448], ["Ge", 0.246, 0.4978, 0.3441], ["Si", 0.5026, 0.2457, 0.344], ["Ge", 0.7466, 0.9993, 0.3458], ["Si", 0.5038, 0.7482, 0.3431], ["Ge", 0.7458, 0.4976, 0.3415], ["Si", 0.1223, 0.125, 0.2996], ["Ge", 0.3778, 0.375, 0.2996], ["Si", 0.1223, 0.625, 0.2996], ["Ge", 0.3778, 0.875, 0.2996], ["Si", 0.6223, 0.125, 0.2996], ["Ge", 0.8778, 0.375, 0.2996], ["Si", 0.6223, 0.625, 0.2996], ["Ge", 0.8778, 0.875, 0.2996], ["Si", 0.0027, 0.0, 0.2568], ["Ge", 0.2472, 0.25, 0.2568], ["Si", 0.0027, 0.5, 0.2568], ["Ge", 0.2472, 0.75, 0.2568], ["Si", 0.5027, 0.0, 0.2568], ["Ge", 0.7472, 0.25, 0.2568], ["Si", 0.5027, 0.5, 0.2568], ["Ge", 0.7472, 0.75, 0.2568], ["Si", 0.1223, 0.375, 0.214], ["Ge", 0.3778, 0.125, 0.214], ["Si", 0.1223, 0.875, 0.214], ["Ge", 0.3778, 0.625, 0.214], ["Si", 0.6223, 0.375, 0.214], ["Ge", 0.8778, 0.125, 0.214], ["Si", 0.6223, 0.875, 0.214], ["Ge", 0.8778, 0.625, 0.214], ["Si", 0.0027, 0.25, 0.1712], ["Ge", 0.2472, 0.0, 0.1712], ["Si", 0.0027, 0.75, 0.1712], ["Ge", 0.2472, 0.5, 0.1712], ["Si", 0.5027, 0.25, 0.1712], ["Ge", 0.7472, 0.0, 0.1712], ["Si", 0.5027, 0.75, 0.1712], ["Ge", 0.7472, 0.5, 0.1712], ["Si", 0.1223, 0.125, 0.1284], ["Ge", 0.3778, 0.375, 0.1284], ["Si", 0.1223, 0.625, 0.1284], ["Ge", 0.3778, 0.875, 0.1284], ["Si", 0.6223, 0.125, 0.1284], ["Ge", 0.8778, 0.375, 0.1284], ["Si", 0.6223, 0.625, 0.1284], ["Ge", 0.8778, 0.875, 0.1284], ["Si", 0.9988, 0.0049, 0.0839], ["Ge", 0.2447, 0.2513, 0.0821], ["Si", 0.0071, 0.4985, 0.0862], ["Ge", 0.2453, 0.7528, 0.0872], ["Si", 0.4991, 0.0024, 0.0851], ["Ge", 0.7467, 0.2507, 0.0822], ["Si", 0.5041, 0.5011, 0.0846], ["Ge", 0.7407, 0.7596, 0.0836], ["Si", 0.1103, 0.3719, 0.0391], ["Ge", 0.3755, 0.1186, 0.0389], ["Si", 0.1196, 0.8743, 0.044], ["Ge", 0.3837, 0.638, 0.0459], ["Si", 0.616, 0.3774, 0.0381], ["Ge", 0.8869, 0.1344, 0.0364], ["Si", 0.6183, 0.8926, 0.0384], ["Ge", 0.8883, 0.6377, 0.0471], ["Si", 0.9673, 0.2738, 0.9817], ["Ge", 0.2502, 0.9708, 0.9944], ["Si", 0.0253, 0.7334, 0.0008], ["Ge", 0.2361, 0.5289, 0.0061], ["Si", 0.5063, 0.2282, 0.994], ["Ge", 0.733, 0.0332, 0.9897], ["Si", 0.4762, 0.7803, 0.9997], ["Ge", 0.7757, 0.5068, 0.0039], ["O", 0.7986, 0.759, 0.4738], ["O", 0.1826, 0.1824, 0.8708], ["O", 0.5432, 0.7074, 0.9617], ["O", 0.7613, 0.5685, 0.9533], ["O", 0.319, 0.5062, 0.9586], ["Y", 0.7241, 0.341, 0.9303], ["O", 0.2124, 0.8714, 0.6118], ["O", 0.787, 0.1376, 0.565], ["O", 0.1591, 0.7763, 0.8783], ["O", 0.8468, 0.8621, 0.5528], ["O", 0.994, 0.2468, 0.6548], ["Ga", 0.7599, 0.7375, 0.5269], ["O", 0.6545, 0.2982, 0.8681], ["Ga", 0.1116, 0.3711, 0.6843], ["O", 0.695, 0.5095, 0.609], ["O", 0.459, 0.1718, 0.6779], ["Ga", 0.5249, 0.3208, 0.6795], ["O", 0.3937, 0.8639, 0.4486], ["O", 0.059, 0.0325, 0.55], ["Ga", 0.4621, 0.5756, 0.9385], ["O", 0.6285, 0.0238, 0.8259], ["O", 0.1925, 0.6289, 0.6113], ["O", 0.9521, 0.0063, 0.6245], ["Ga", 0.6107, 0.3643, 0.764], ["Ga", 0.6834, 0.7046, 0.8264], ["O", 0.8155, 0.6125, 0.7043], ["Y", 0.5103, 0.8194, 0.6023], ["O", 0.1292, 0.1103, 0.4437], ["O", 0.1295, 0.6397, 0.9865], ["O", 0.5593, 0.45, 0.9264], ["O", 0.5092, 0.4736, 0.7879], ["O", 0.7559, 0.9501, 0.9433], ["Y", 0.2212, 0.9771, 0.8423], ["Y", 0.3376, 0.1286, 0.7331], ["O", 0.9667, 0.4039, 0.7131], ["Ga", 0.7604, 0.7483, 0.7317], ["Y", 0.3362, 0.5336, 0.6499], ["Ga", 0.1357, 0.4807, 0.8302], ["O", 0.8865, 0.3549, 0.5596], ["O", 0.5459, 0.7762, 0.8043], ["O", 0.8786, 0.3931, 0.9833], ["Ga", 0.2118, 0.7481, 0.5723], ["Ga", 0.1183, 0.4843, 0.5961], ["O", 0.8866, 0.3843, 0.4479], ["O", 0.1252, 0.496, 0.5403], ["O", 0.373, 0.3319, 0.8631], ["O", 0.1638, 0.9789, 0.9468], ["O", 0.48, 0.4211, 0.4702], ["Ga", 0.9862, 0.9052, 0.5237], ["Ga", 0.2761, 0.8846, 0.6663], ["O", 0.1968, 0.2437, 0.7058], ["Y", 0.4899, 0.2248, 0.5047], ["O", 0.0041, 0.9606, 0.8806], ["O", 0.8888, 0.9259, 0.7971], ["Ga", 0.1824, 0.766, 0.7456], ["Y", 0.8098, 0.9822, 0.8551], ["O", 0.3463, 0.7158, 0.7448], ["O", 0.5162, 0.0592, 0.4704], ["O", 0.3872, 0.9225, 0.8633], ["Ga", 0.2583, 0.6427, 0.872], ["O", 0.4933, 0.6522, 0.6357], ["O", 0.3654, 0.7814, 0.5566], ["O", 0.6174, 0.609, 0.4478], ["O", 0.2078, 0.3724, 0.7951], ["O", 0.2287, 0.6149, 0.8141], ["Ga", 0.0189, 0.6079, 0.5169], ["O", 0.6308, 0.1649, 0.974], ["Y", 0.8959, 0.5166, 0.7596], ["Y", 0.6112, 0.0044, 0.684], ["O", 0.4533, 0.4656, 0.7019], ["Y", 0.6311, 0.5704, 0.6746], ["Ga", 0.1058, 0.9868, 0.6017], ["Ga", 0.7959, 0.3026, 0.8402], ["Ga", 0.0751, 0.8577, 0.9196], ["Ga", 0.8458, 0.5003, 0.5861], ["O", 0.6802, 0.9332, 0.6192], ["O", 0.0903, 0.2749, 0.9526], ["O", 0.4093, 0.2608, 0.9598], ["Ga", 0.6604, 0.1035, 0.5994], ["O", 0.4386, 0.906, 0.6585], ["O", 0.1974, 0.5119, 0.7], ["O", 0.8898, 0.7133, 0.8767], ["O", 0.967, 0.0984, 0.7187], ["O", 0.7287, 0.1076, 0.742], ["O", 0.5146, 0.2267, 0.7648], ["Ga", 0.4858, 0.8005, 0.7516], ["O", 0.7035, 0.1619, 0.6521], ["O", 0.7985, 0.6957, 0.785], ["O", 0.4985, 0.9721, 0.7446], ["O", 0.77, 0.3637, 0.7864], ["O", 0.0491, 0.5609, 0.4641], ["O", 0.6146, 0.3316, 0.5475], ["O", 0.7839, 0.8972, 0.7118], ["Ga", 0.4527, 0.6787, 0.5223], ["Ga", 0.0991, 0.1222, 0.6811], ["Ga", 0.8439, 0.8838, 0.6117], ["O", 0.5987, 0.7279, 0.718], ["O", 0.0841, 0.7601, 0.5341], ["O", 0.6013, 0.7368, 0.542], ["Ga", 0.5329, 0.8969, 0.8462], ["O", 0.7154, 0.2376, 0.4801], ["O", 0.703, 0.5619, 0.8524], ["Y", 0.014, 0.1544, 0.9011], ["O", 0.6727, 0.8226, 0.8696], ["O", 0.2175, 0.0078, 0.6978], ["O", 0.4772, 0.3798, 0.6265], ["O", 0.8775, 0.1992, 0.9478], ["Y", 0.3297, 0.515, 0.7584], ["O", 0.1756, 0.7698, 0.6883], ["O", 0.157, 0.8662, 0.7898], ["O", 0.1751, 0.4943, 0.8849], ["O", 0.3295, 0.6501, 0.4829], ["O", 0.2063, 0.38, 0.6281], ["O", 0.416, 0.6169, 0.8849], ["O", 0.8963, 0.7506, 0.6358], ["O", 0.2941, 0.1133, 0.7982], ["O", 0.2973, 0.2717, 0.4716], ["O", 0.3537, 0.2973, 0.549], ["Y", 0.5271, 0.4482, 0.8578], ["Y", 0.0119, 0.6521, 0.6732], ["Y", 0.9667, 0.1894, 0.591], ["O", 0.3669, 0.8616, 0.9811], ["Ga", 0.7628, 0.2762, 0.5325], ["O", 0.8647, 0.6054, 0.5409], ["Ga", 0.5567, 0.4511, 0.5805], ["O", 0.6668, 0.3733, 0.7071], ["O", 0.9724, 0.9431, 0.4704], ["O", 0.8767, 0.1628, 0.8502], ["O", 0.9795, 0.5389, 0.8219], ["O", 0.4398, 0.5333, 0.5508], ["Ga", 0.5952, 0.0861, 0.7761], ["Ga", 0.2752, 0.2505, 0.8281], ["Y", 0.0052, 0.7585, 0.8151], ["Y", 0.7602, 0.7534, 0.9306], ["Y", 0.8374, 0.2449, 0.698], ["Ga", 0.866, 0.9999, 0.7473], ["O", 0.0326, 0.6788, 0.7494], ["O", 0.1724, 0.1244, 0.6226], ["O", 0.875, 0.3941, 0.8831], ["O", 0.9734, 0.505, 0.6226], ["Ga", 0.8683, 0.551, 0.8676], ["O", 0.5065, 0.1058, 0.5807], ["Y", 0.354, 0.2154, 0.6078], ["Y", 0.2683, 0.3355, 0.9212], ["Y", 0.3003, 0.4419, 0.5068], ["O", 0.9669, 0.7876, 0.9577]]}, "structure_after_r2scan": {"lattice_angstrom": [[11.106, 0.0, 0.0], [0.0, 11.106, 0.0], [0.0, 0.0, 32.436]], "sites_fractional": [["Si", 0.0331, 0.0095, 0.4314], ["Ge", 0.2316, 0.2252, 0.424], ["Si", 0.9815, 0.4826, 0.4279], ["Ge", 0.3004, 0.7456, 0.4339], ["Si", 0.4772, 0.9808, 0.4315], ["Ge", 0.7794, 0.2725, 0.43], ["Si", 0.533, 0.5026, 0.4301], ["Ge", 0.7296, 0.7221, 0.4278], ["Si", 0.1182, 0.3726, 0.3858], ["Ge", 0.378, 0.1137, 0.3839], ["Si", 0.1316, 0.861, 0.3914], ["Ge", 0.3944, 0.6102, 0.3854], ["Si", 0.6317, 0.3692, 0.3856], ["Ge", 0.8877, 0.1169, 0.3894], ["Si", 0.6194, 0.8745, 0.3894], ["Ge", 0.8769, 0.6201, 0.3847], ["Si", 0.9998, 0.2474, 0.3428], ["Ge", 0.243, 0.9915, 0.3429], ["Si", 0.0049, 0.7489, 0.3445], ["Ge", 0.2468, 0.499, 0.3437], ["Si", 0.5025, 0.2469, 0.3434], ["Ge", 0.747, 0.9996, 0.3453], ["Si", 0.5051, 0.7503, 0.343], ["Ge", 0.7471, 0.4985, 0.3413], ["Si", 0.1223, 0.125, 0.2996], ["Ge", 0.3778, 0.375, 0.2996], ["Si", 0.1223, 0.625, 0.2996], ["Ge", 0.3778, 0.875, 0.2996], ["Si", 0.6223, 0.125, 0.2996], ["Ge", 0.8778, 0.375, 0.2996], ["Si", 0.6223, 0.625, 0.2996], ["Ge", 0.8778, 0.875, 0.2996], ["Si", 0.0027, 0.0, 0.2568], ["Ge", 0.2472, 0.25, 0.2568], ["Si", 0.0027, 0.5, 0.2568], ["Ge", 0.2472, 0.75, 0.2568], ["Si", 0.5027, 0.0, 0.2568], ["Ge", 0.7472, 0.25, 0.2568], ["Si", 0.5027, 0.5, 0.2568], ["Ge", 0.7472, 0.75, 0.2568], ["Si", 0.1223, 0.375, 0.214], ["Ge", 0.3778, 0.125, 0.214], ["Si", 0.1223, 0.875, 0.214], ["Ge", 0.3778, 0.625, 0.214], ["Si", 0.6223, 0.375, 0.214], ["Ge", 0.8778, 0.125, 0.214], ["Si", 0.6223, 0.875, 0.214], ["Ge", 0.8778, 0.625, 0.214], ["Si", 0.0027, 0.25, 0.1712], ["Ge", 0.2472, 0.0, 0.1712], ["Si", 0.0027, 0.75, 0.1712], ["Ge", 0.2472, 0.5, 0.1712], ["Si", 0.5027, 0.25, 0.1712], ["Ge", 0.7472, 0.0, 0.1712], ["Si", 0.5027, 0.75, 0.1712], ["Ge", 0.7472, 0.5, 0.1712], ["Si", 0.1223, 0.125, 0.1284], ["Ge", 0.3778, 0.375, 0.1284], ["Si", 0.1223, 0.625, 0.1284], ["Ge", 0.3778, 0.875, 0.1284], ["Si", 0.6223, 0.125, 0.1284], ["Ge", 0.8778, 0.375, 0.1284], ["Si", 0.6223, 0.625, 0.1284], ["Ge", 0.8778, 0.875, 0.1284], ["Si", 0.997, 0.0059, 0.0838], ["Ge", 0.243, 0.2526, 0.0823], ["Si", 0.0057, 0.4995, 0.0859], ["Ge", 0.2449, 0.753, 0.0878], ["Si", 0.4977, 0.0026, 0.0851], ["Ge", 0.7462, 0.2502, 0.0816], ["Si", 0.5034, 0.5006, 0.0849], ["Ge", 0.7409, 0.7599, 0.0842], ["Si", 0.1086, 0.3718, 0.0381], ["Ge", 0.372, 0.1186, 0.0392], ["Si", 0.1177, 0.8737, 0.0448], ["Ge", 0.3826, 0.6369, 0.0463], ["Si", 0.6136, 0.3767, 0.0376], ["Ge", 0.8844, 0.1325, 0.0347], ["Si", 0.618, 0.8904, 0.0387], ["Ge", 0.885, 0.6378, 0.0465], ["Si", 0.9631, 0.2725, 0.9818], ["Ge", 0.2519, 0.9658, 0.9963], ["Si", 0.0231, 0.7346, 0.0013], ["Ge", 0.2323, 0.5311, 0.0071], ["Si", 0.5016, 0.2287, 0.9946], ["Ge", 0.7275, 0.0322, 0.9891], ["Si", 0.4764, 0.7786, 0.0011], ["Ge", 0.773, 0.5051, 0.0039], ["O", 0.8008, 0.7585, 0.4748], ["O", 0.1738, 0.1875, 0.8696], ["O", 0.5412, 0.7068, 0.9621], ["O", 0.7571, 0.5645, 0.9525], ["O", 0.3133, 0.5075, 0.9589], ["Y", 0.7159, 0.3436, 0.9315], ["O", 0.2132, 0.8769, 0.6121], ["O", 0.778, 0.1364, 0.5665], ["O", 0.1452, 0.7831, 0.8784], ["O", 0.8425, 0.8643, 0.5538], ["O", 0.9839, 0.2468, 0.6563], ["Ga", 0.754, 0.7414, 0.5275], ["O", 0.6446, 0.3028, 0.8682], ["Ga", 0.1063, 0.3761, 0.6845], ["O", 0.6875, 0.5115, 0.6081], ["O", 0.4511, 0.1802, 0.6797], ["Ga", 0.5142, 0.3294, 0.6799], ["O", 0.392, 0.8712, 0.4491], ["O", 0.0507, 0.0356, 0.5513], ["Ga", 0.4547, 0.5787, 0.939], ["O", 0.6184, 0.0256, 0.8284], ["O", 0.1874, 0.6338, 0.6108], ["O", 0.9506, 0.0045, 0.6262], ["Ga", 0.6014, 0.3697, 0.7637], ["Ga", 0.6774, 0.7064, 0.8277], ["O", 0.8059, 0.6177, 0.7055], ["Y", 0.4974, 0.8414, 0.6021], ["O", 0.129, 0.1132, 0.4444], ["O", 0.1267, 0.6413, 0.9863], ["O", 0.5508, 0.4532, 0.9258], ["O", 0.5002, 0.4784, 0.7877], ["O", 0.7478, 0.9513, 0.9415], ["Y", 0.2101, 0.9832, 0.8437], ["Y", 0.3293, 0.1329, 0.7335], ["O", 0.9606, 0.4135, 0.7123], ["Ga", 0.7512, 0.7529, 0.7335], ["Y", 0.331, 0.5409, 0.6489], ["Ga", 0.1307, 0.4861, 0.8304], ["O", 0.8771, 0.3541, 0.5608], ["O", 0.5399, 0.7778, 0.8048], ["O", 0.8739, 0.392, 0.9828], ["Ga", 0.2059, 0.7531, 0.5722], ["Ga", 0.1116, 0.4892, 0.5964], ["O", 0.8853, 0.3867, 0.4475], ["O", 0.12, 0.5003, 0.5407], ["O", 0.3658, 0.335, 0.8637], ["O", 0.1703, 0.9756, 0.9484], ["O", 0.4785, 0.4304, 0.4693], ["Ga", 0.9802, 0.9091, 0.5238], ["Ga", 0.2682, 0.8864, 0.6681], ["O", 0.1866, 0.2476, 0.7071], ["Y", 0.4877, 0.24, 0.4969], ["O", 0.9963, 0.9756, 0.8836], ["O", 0.8777, 0.9276, 0.8006], ["Ga", 0.1718, 0.7726, 0.7469], ["Y", 0.7985, 0.9849, 0.8597], ["O", 0.3363, 0.7235, 0.7458], ["O", 0.5156, 0.0671, 0.4686], ["O", 0.3753, 0.9206, 0.8621], ["Ga", 0.2489, 0.651, 0.8727], ["O", 0.4854, 0.664, 0.6352], ["O", 0.359, 0.7861, 0.5562], ["O", 0.6195, 0.6121, 0.4472], ["O", 0.2035, 0.3784, 0.7952], ["O", 0.2209, 0.6216, 0.8145], ["Ga", 0.0129, 0.6109, 0.5164], ["O", 0.6242, 0.1632, 0.9738], ["Y", 0.8877, 0.5212, 0.7602], ["Y", 0.6043, 0.0073, 0.6862], ["O", 0.4454, 0.4756, 0.7014], ["Y", 0.623, 0.5809, 0.6734], ["Ga", 0.1038, 0.991, 0.6024], ["Ga", 0.7819, 0.3052, 0.8386], ["Ga", 0.0688, 0.869, 0.9213], ["Ga", 0.8396, 0.5024, 0.5859], ["O", 0.6788, 0.9303, 0.6222], ["O", 0.0822, 0.2778, 0.9503], ["O", 0.4052, 0.2621, 0.96], ["Ga", 0.6565, 0.0997, 0.6022], ["O", 0.4313, 0.9075, 0.6629], ["O", 0.1918, 0.5179, 0.6996], ["O", 0.8792, 0.7129, 0.8771], ["O", 0.9575, 0.1027, 0.7213], ["O", 0.7202, 0.1125, 0.7449], ["O", 0.5065, 0.2316, 0.7665], ["Ga", 0.4776, 0.8057, 0.7525], ["O", 0.7016, 0.1615, 0.6542], ["O", 0.7912, 0.698, 0.7861], ["O", 0.491, 0.9773, 0.7466], ["O", 0.7615, 0.3677, 0.785], ["O", 0.0481, 0.5595, 0.4644], ["O", 0.6046, 0.324, 0.5488], ["O", 0.7762, 0.9024, 0.7145], ["Ga", 0.4486, 0.6839, 0.523], ["Ga", 0.0884, 0.1257, 0.6828], ["Ga", 0.8411, 0.8834, 0.6129], ["O", 0.5901, 0.7341, 0.7185], ["O", 0.0779, 0.7635, 0.5341], ["O", 0.5952, 0.746, 0.5423], ["Ga", 0.5234, 0.8963, 0.8473], ["O", 0.7108, 0.2451, 0.4798], ["O", 0.6975, 0.5603, 0.8518], ["Y", 0.9973, 0.179, 0.8962], ["O", 0.6623, 0.8215, 0.8711], ["O", 0.2082, 0.0123, 0.6982], ["O", 0.4695, 0.3842, 0.6263], ["O", 0.8695, 0.2008, 0.9466], ["Y", 0.3219, 0.5225, 0.7582], ["O", 0.1634, 0.7751, 0.6895], ["O", 0.1441, 0.873, 0.7908], ["O", 0.1676, 0.5002, 0.885], ["O", 0.3297, 0.6543, 0.4824], ["O", 0.1993, 0.3849, 0.6284], ["O", 0.4066, 0.6219, 0.8854], ["O", 0.8906, 0.7485, 0.6363], ["O", 0.2871, 0.1167, 0.7984], ["O", 0.295, 0.2819, 0.4698], ["O", 0.3558, 0.2972, 0.5477], ["Y", 0.5179, 0.4528, 0.8582], ["Y", 0.0034, 0.6515, 0.6751], ["Y", 0.9584, 0.1898, 0.5927], ["O", 0.3684, 0.8597, 0.9819], ["Ga", 0.7547, 0.274, 0.5333], ["O", 0.8594, 0.6075, 0.5412], ["Ga", 0.5503, 0.4503, 0.5797], ["O", 0.657, 0.3787, 0.7068], ["O", 0.9688, 0.9509, 0.4709], ["O", 0.8607, 0.164, 0.846], ["O", 0.9727, 0.541, 0.8224], ["O", 0.4356, 0.5362, 0.5506], ["Ga", 0.5857, 0.0909, 0.7789], ["Ga", 0.27, 0.2546, 0.828], ["Y", 0.9952, 0.7621, 0.8166], ["Y", 0.7537, 0.7524, 0.9319], ["Y", 0.8285, 0.2486, 0.7003], ["Ga", 0.8567, 0.0047, 0.7509], ["O", 0.0248, 0.6815, 0.7508], ["O", 0.1657, 0.1312, 0.6226], ["O", 0.87, 0.3898, 0.8816], ["O", 0.9667, 0.5072, 0.6227], ["Ga", 0.8621, 0.5497, 0.8682], ["O", 0.497, 0.0799, 0.5917], ["Y", 0.3505, 0.2152, 0.6068], ["Y", 0.2625, 0.3388, 0.9225], ["Y", 0.2951, 0.4476, 0.5068], ["O", 0.9628, 0.7915, 0.9586]]}, "definitions": "The barrier for holes is the channel's valence edge less the insulator's, and that for electrons is the insulator's conduction edge less the channel's. By our own rule, the glass's valence edge passes over one filled level for every 20 anions, which in oxides usually puts it 0.2 to 0.7 eV under the highest, and with nitrogen can put it further. Its conduction edge passes over up to as many empty levels that are spread over fewer than ten atoms.", "run_times": ["r²SCAN and HSE06 on the channel's crystal in our DFT code (8 atoms): 40 s on 16 vCPUs (AMD EPYC).", "melt, quench and vibrations of the glass with PET-MAD, 6 runs (110 atoms): 1,584 to 2,793 s each on 4 vCPUs (AMD EPYC).", "r²SCAN relaxation of the glass in our DFT code, 6 runs (110 atoms): 148 to 642 s each on 16 vCPUs (AMD EPYC).", "levels of the glass in our DFT code, once with HSE06 and twice with dielectric-dependent PBE0, 6 runs (110 atoms): 291 to 576 s each on 16 vCPUs (AMD EPYC).", "melt and quench of the insulator on the channel with PET-MAD, 10 runs (234 atoms): 599 to 1,434 s each on 16 vCPUs (AMD EPYC, Intel Xeon).", "r²SCAN relaxation of the stack in our DFT code, 10 runs (234 atoms): 164 to 559 s each on 16 vCPUs (AMD EPYC, Intel Xeon)."]}